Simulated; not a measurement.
{"material": "amorphous HfO₂", "defect": "interstitial Mg", "method": "These results are calculated by density functional theory, in the hybrid HSE06 unless a key names another functional. The film is modelled by 6 periodic cells, with no surface, which were chosen from 12 for a low energy and a wide gap. First the learned potential PET-MAD-S 1.6 quenched them from the melt at about 70 K/ps, with springs to keep hot anions from pairing. r²SCAN then aged each by keeping whichever of over 100 local disturbances lowered it, and r²SCAN+rVV10 relaxed it to zero stress. Plain r²SCAN then relaxed its atoms once more. Each site is a random hollow of a cell. The film only relaxes about the defect, and isn't melted or annealed with it, so an impurity that was there during growth may be bonded otherwise. The search can move the defect by a bond or more, and to another place at each charge. Our plane-wave PAW DFT code relaxed each charge at fixed volume and spin, first in r²SCAN (500 eV) from distorted starts and from the neighbouring charges' structures, and then in HSE06 (450 eV) from the best of those, at Γ. Spin–orbit coupling and zero-point motion are left out. Charged cells have Kumagai and Oba's correction, and vertical levels that of Gake et al., both in our own code, with the film's dielectric constants from perturbation theory in r²SCAN, at Γ in one to three of its cells.", "known_error": "In our tests, mostly on vacancies, H and main-group guests in oxides and nitrides, a site's thermodynamic level in HSE06 moved by 0.05 eV in VASP at the same structures (root mean square), by 0.2 in a cell four times as large, and by 0.2 with 60% more starts, which moved a mean of six sites by 0.1. Most hardly moved, and a few by 1 eV or more. Those starts moved HSE06's vertical levels by 0.4 eV, and formation energies in both HSE06 and r²SCAN by 0.2, apart from two sites in Si₃N₄. Where we compared them, HSE06's gaps of such cells lay from about 1.5 eV under measured ones (SiO₂ and AlN) to about 1 over (Nb₂O₅), so whether a level near an edge is in a real film's gap isn't settled.", "check_against_measurements": "In HSE06, eleven vertical levels in amorphous oxides were 0.9 eV from measured absorption, photoemission and detrapping energies (root mean square), which misses our bar of 0.6, though an absorption also has the attraction that these leave out. The error in a change was 1.2 eV, against 2.1 for predicting none. HSE06's thermodynamic levels in two silicate glasses failed against redox potentials in melts: under 80% of pairs were in order, and changes were worse than predicting none. A melt compensates each charge and these cells don't, and the errors follow the defect's charge, by about 1 eV for each unit.", "definitions": "A level is the Fermi level at which two relaxed charges are equal in energy, whatever barrier lies between them. A vertical level keeps the atoms of its first charge, and has no attraction between electron and hole. Each method's edges are its own highest filled and lowest empty levels of the same cell with nothing added. They can be tail states, and they and the film's own traps can lie on the miscoordinated atoms that a fast quench leaves. U is the level at which a charge gains an electron less that at which it loses one. It is given only at sites where every carrier is on or beside the defect, and the spin on the Mg changes in both steps with no bond between anions made or broken, so its mean needn't be the difference of the mean levels. A carrier counts as spread if under about half of it lies in a sphere of 15 atoms' volume. So small a cell can't hold a shallow, hydrogen-like state. A state with no unpaired electron is spin-restricted. Each method has its own state of each charge, which is the lowest that it found, except that one with a spread carrier has to be 0.7 eV lower to count, and one with a carrier trapped elsewhere 0.5 eV. Charges that weren't tried can be lower, as the film itself can trap further carriers. A bond is any contact within 0.45 Å of the covalent radii's sum that no third atom bridges at over 80°. Formation energies have the Fermi level at the method's own valence edge, and exchange atoms with hcp Mg. They leave out what the glass itself gained, where undoing the defect shows a gain. If the Mg held all the change, its formal valence would be the charge.", "charges_tried": ["+2", "+1", "0"], "sites": 6, "levels": [{"charges": "+2/+1", "above_valence_edge_in_hse06_ev": {"mean": 4.55, "standard_deviation": 0.16, "sites": 6}, "below_conduction_edge_in_hse06_ev": {"mean": 1.07, "standard_deviation": 0.16, "sites": 6}, "above_valence_edge_by_site_in_hse06_ev": [4.83, 4.4, 4.47, 4.51, 4.64, 4.43], "above_valence_edge_where_all_carriers_are_on_or_beside_the_defect_in_hse06_ev": {"mean": 4.45, "standard_deviation": 0.03, "sites": 2}, "above_valence_edge_in_r2scan_ev": {"mean": 3.72, "standard_deviation": 0.14, "sites": 6}, "notes_on_hse06": ["At 4 of the 6 sites a carrier lies mainly on the film's atoms beyond the defect's first neighbours at charge +1, in a trap that the film has anyway or that the defect made."]}, {"charges": "+1/0", "above_valence_edge_in_hse06_ev": {"mean": 4.58, "standard_deviation": 0.34, "sites": 6}, "below_conduction_edge_in_hse06_ev": {"mean": 1.03, "standard_deviation": 0.33, "sites": 6}, "above_valence_edge_by_site_in_hse06_ev": [4.89, 4.22, 4.48, 4.99, 4.74, 4.19], "above_valence_edge_where_all_carriers_are_on_or_beside_the_defect_in_hse06_ev": {"mean": 4.34, "standard_deviation": 0.21, "sites": 2}, "above_valence_edge_in_r2scan_ev": {"mean": 3.82, "standard_deviation": 0.29, "sites": 6}, "notes_on_hse06": ["At 3 of the 6 sites a carrier lies mainly on the film's atoms beyond the defect's first neighbours at charge +1 and 0, in a trap that the film has anyway or that the defect made.", "At 1 of the 6 sites a carrier lies mainly on the film's atoms beyond the defect's first neighbours at charge +1, in a trap that the film has anyway or that the defect made."]}, {"charges": "+2/0", "above_valence_edge_in_hse06_ev": {"mean": 4.57, "standard_deviation": 0.23, "sites": 6}, "below_conduction_edge_in_hse06_ev": {"mean": 1.05, "standard_deviation": 0.23, "sites": 6}, "above_valence_edge_by_site_in_hse06_ev": [4.86, 4.31, 4.47, 4.75, 4.69, 4.31], "above_valence_edge_where_all_carriers_are_on_or_beside_the_defect_in_hse06_ev": {"mean": 4.51, "standard_deviation": 0.22, "sites": 3}, "above_valence_edge_in_r2scan_ev": {"mean": 3.77, "standard_deviation": 0.2, "sites": 6}, "notes_on_hse06": ["At 3 of the 6 sites a carrier lies mainly on the film's atoms beyond the defect's first neighbours at charge 0, in a trap that the film has anyway or that the defect made."]}], "vertical_levels": [{"from_charge": "0", "to_charge": "+1", "above_valence_edge_in_hse06_ev": {"mean": 3.06, "sites": 1}, "below_conduction_edge_in_hse06_ev": {"mean": 2.55, "sites": 1}, "above_valence_edge_by_site_in_hse06_ev": [null, null, null, null, null, 3.06], "notes_on_hse06": ["At 5 of the 6 sites there is no value, as a carrier lay away from the defect, the orbital nearest the gap wasn't the defect's, the changed state wasn't found on it, or a calculation failed. The mean leaves such sites out."]}], "u_by_charge_in_hse06_ev": {"+1": {"mean": -0.11, "standard_deviation": 0.18, "sites": 2}}, "states_in_hse06": [{"charge": "+2", "sites_where_it_is_the_lowest_of_the_charges_tried_somewhere_in_the_gap": 6, "sites_by_unpaired_electrons": {"0": 6}, "bonds_of_the_added_Mg": {"O": {"mean_number": 4.7, "mean_length_angstrom": 2.03}}, "formation_energy_in_r2scan_ev": {"mean": -6.57, "standard_deviation": 0.44, "sites": 6}}, {"charge": "+1", "sites_by_where_its_carriers_lie": {"some trapped elsewhere in the film": 4, "on or beside the defect": 2}, "sites_where_it_is_the_lowest_of_the_charges_tried_somewhere_in_the_gap": 4, "sites_by_unpaired_electrons": {"1": 6}, "sites_by_element_with_most_spin": {"Hf": 5, "Mg": 1}, "the_guests_spin_and_bonds_are_of": "the 2 of these sites with no carrier elsewhere", "spin_on_the_added_Mg_where_the_state_has_unpaired_electrons": {"mean": 0.25, "standard_deviation": 0.01, "sites": 2}, "bonds_of_the_added_Mg": {"O": {"mean_number": 4.0, "mean_length_angstrom": 2.11}}, "formation_energy_in_r2scan_ev": {"mean": -2.85, "standard_deviation": 0.5, "sites": 6}}, {"charge": "0", "sites_by_where_its_carriers_lie": {"some trapped elsewhere in the film": 3, "on or beside the defect": 3}, "sites_where_it_is_the_lowest_of_the_charges_tried_somewhere_in_the_gap": 6, "sites_by_unpaired_electrons": {"0": 6}, "the_guests_spin_and_bonds_are_of": "the 3 of these sites with no carrier elsewhere", "bonds_of_the_added_Mg": {"O": {"mean_number": 4.0, "mean_length_angstrom": 2.11}, "Hf": {"mean_number": 0.3, "mean_length_angstrom": 2.99}}, "formation_energy_in_r2scan_ev": {"mean": 0.97, "standard_deviation": 0.59, "sites": 6}}], "film": {"cells": 6, "atoms_in_a_cell": {"Hf": 36, "O": 72}, "atoms_of_all_its_cells_by_number_of_bonds_in_r2scan": {"Hf": {"5": 4, "6": 77, "7": 113, "8": 20, "9": 2}, "O": {"2": 9, "3": 265, "4": 152, "5": 6}}, "density_in_r2scan_rvv10_g_per_cm3": 9.64, "static_dielectric_constant_in_r2scan": 19.14, "electronic_dielectric_constant_in_r2scan": 4.52, "gap_in_hse06_ev": 5.62, "gap_in_r2scan_ev": 4.49, "cells_found_to_trap_one_hole_stably_with_nothing_added_in_hse06": "6 of 6", "level_of_that_hole_above_valence_edge_in_hse06_ev": {"mean": 1.0, "standard_deviation": 0.14, "sites": 6}, "cells_found_to_trap_one_electron_stably_with_nothing_added_in_hse06": "5 of 5", "level_of_that_electron_above_valence_edge_in_hse06_ev": {"mean": 5.04, "standard_deviation": 0.13, "sites": 5}}, "run_times": ["a batch of r²SCAN relaxations in our DFT code, 85 runs (108 to 109 atoms): 14 to 788 s each on 16 vCPUs (AMD EPYC).", "a batch of HSE06 relaxations in our DFT code, 30 runs (108 to 109 atoms): 60 to 596 s each on 16 vCPUs (AMD EPYC, Intel Xeon).", "a batch of HSE06 single points in our DFT code (109 atoms): 117 s on 16 vCPUs (AMD EPYC)."]}